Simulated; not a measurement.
{"formula": "Tl3La2US6", "space_group": "C2/m", "property": "band gap", "method": {"name": "HSE06, without phonons or spin–orbit coupling", "program": "dft", "known_error": "We have no test on such magnets, and in our tests on four magnetic dioxides of actinides HSE06 missed the measured gap by 0.3 eV on average."}, "notes": ["Whether the gap is direct is judged in the zone of the magnetic cell, which is twice as large as the crystal's primitive cell and folds its bands.", "Spin–orbit coupling, which is left out, splits a partly filled f shell, and may change this gap markedly.", "The remaining notes are on the crystal's structure and ground state.", "A partly filled 5f shell has several states in r²SCAN, and a calculation can end in one that is up to 0.1 eV per atom above the lowest, with another gap and another ranking of the magnetic orders.", "The ground state's moments on uranium are the spins alone, without the orbital moments that spin–orbit coupling brings. The real moments on uranium, and their order, may be quite different, or they may vanish.", "r²SCAN puts the filled 5f levels of uranium too high and the empty ones too low, so the real gap may be much wider than r²SCAN's.", "r²SCAN+rVV10 can choose the wrong magnetic order, or give one to a crystal that really has none."], "caution": "The crystal's structure or ground state is in some doubt; see the notes after the results.", "structure": {"cell": {"a": 7.29, "b": 12.625, "c": 7.765, "beta": 108.19}, "sites": [["Tl", "2a", 0, 0, 0], ["Tl", "4g", 0, 0.3327, 0], ["La", "4h", 0, 0.1667, 0.5], ["U", "2d", 0, 0.5, 0.5], ["S", "4i", 0.2447, 0, 0.708], ["S", "8j", 0.2312, 0.3376, 0.7058]], "relaxed_in": "r²SCAN+rVV10", "starting_structure": "a calculated one from the Alexandria database"}, "values": {"band_gap_eV": 1.47, "gap_type": "indirect", "least_direct_gap_eV": 1.54, "band_gap_with_spin_orbit_eV": null}, "ground_state": {"method": "r²SCAN+rVV10", "program": "dft", "energy_above_hull_meV_per_atom": 58, "band_gap_eV": 0.74, "band_gap_with_spin_orbit_eV": 0.63, "magnetic_order": "antiferromagnetic", "kind_of_order_is_decided_in_this_method": false}, "notes_on_the_results": {"notes": ["HSE06 with spin–orbit coupling isn't set up here for magnets. The change that the coupling makes in r²SCAN+rVV10 would leave a gap of 1.36 eV, but what it does to this partly filled shell there needn't hold in HSE06.", "The remaining notes are on the crystal's structure and ground state.", "The magnetic order is undecided, since the lowest states are too close to rank with confidence.", "The gap depends on the order: in r²SCAN+rVV10 and on the same k-points, another state, with a net moment of 3.0 μB per formula unit, has a gap that is 0.10 eV narrower."]}, "run_times": {"this_property": ["HSE06 single point with band energies, 2 runs (24 atoms, 12 k-points, bands at 9 k-points, spin-polarised): 27 to 56 min each on 32 vCPUs (Intel Xeon).", "PBEsol+U single point, with its SCF unconverged (24 atoms, 4 k-points, spin-polarised): 11 min on 4 vCPUs (Intel Xeon).", "PBEsol+U single point, 2 runs (24 atoms, 4 k-points, spin-polarised): 36 s to 12 min each on 4 vCPUs (Intel Xeon).", "PBEsol+U search for the lowest filling of the orbitals (24 atoms, 4 k-points, spin-polarised, light settings): 10 min on 4 vCPUs (Intel Xeon).", "Together these used 47 vCPU-hours."]}}